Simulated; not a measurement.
{"formula": "BaZn(SO4)2", "space_group": "P-3", "property": "effective masses", "method": {"name": "r²SCAN without spin–orbit coupling or phonons, as the bare bands' conductivity masses, averaged over each edge's carriers at 300 K", "program": "The DFT code and BoltzTraP2 26.3.1", "known_error": "We have no test on bands as narrow as its holes', whose masses depend strongly on the functional, and whose real carriers often hop as small polarons, while in our tests the electrons' masses of 12 semiconductors were 8% off HSE06's."}, "notes": ["A carrier's mass is the harmonic mean over directions.", "The distance to the next band is the least at one k-point, among the states within 0.1 eV of the edge.", "The remaining notes are on the crystal's structure and ground state.", "The gap in r²SCAN is typically 20 to 30% too narrow, by our tests."], "values": {"electron_mass_mₑ": 0.54, "electron_masses_by_direction_mₑ": {"in the ab plane": 0.53, "along c": 0.54}, "electron_density_of_states_mass_mₑ": 0.53, "effective_density_of_conduction_states_at_300_K_per_cm3": 9.6e+18, "conduction_bottom_at": "Γ", "distance_to_the_next_conduction_band_eV": 1.78, "hole_mass_mₑ": 3.2, "hole_masses_by_direction_mₑ": {"in the ab plane": 3.6, "along c": 2.6}, "hole_density_of_states_mass_mₑ": 6.0, "effective_density_of_valence_states_at_300_K_per_cm3": 3.7e+20, "valence_top_at": "A", "distance_to_the_next_valence_band_eV": 0.0}, "structure": {"cell": {"a": 4.948, "c": 7.542}, "sites": [["Ba", "1a", 0, 0, 0], ["Zn", "1b", 0, 0, 0.5], ["S", "2d", "1/3", "2/3", 0.2684], ["O", "2d", "1/3", "2/3", 0.0711], ["O", "6g", 0.0791, 0.3592, 0.3278]], "relaxed_in": "r²SCAN", "starting_structure": "a calculated one from the Alexandria database"}, "ground_state": {"method": "r²SCAN", "program": "dft", "energy_above_hull_meV_per_atom": 9, "magnetic_order": "none"}, "notes_on_the_results": {"notes": ["Two bands meet at the valence top."]}, "run_times": {"this_property": ["r²SCAN single point with band energies (12 atoms, 75 k-points, bands at 68 k-points): 17 s on 4 vCPUs (AMD EPYC).", "r²SCAN single point with band energies, 4 runs (12 atoms, 75 k-points): from 9 s (bands at 254 k-points) to 16 s (bands at 320 k-points) on 16 vCPUs (AMD EPYC), summing to 48 s.", "BoltzTraP2, band interpolation and Boltzmann transport (12 atoms, 6 bands, 580 irreducible k-points): 8 s on 4 vCPUs (Intel Xeon).", "Together these used 14 vCPU-minutes."]}}